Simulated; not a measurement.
{"formula": "Y8Ge5S", "space_group": "I-4", "property": "magnetic moments under pressure", "method": {"name": "r²SCAN, from cells of slightly less and more volume with the shape and atoms relaxed, at 0 K", "program": "dft", "known_error": "In our tests of r²SCAN on three strongly magnetic metals, the net moment's fall with pressure was within 12% of the measured one in two of them, but three times too small in YFe₂, and in 29 crystals whose d ln m/d ln V was 1 or more, another meta-GGA found no magnetic order in half, and typically differed by a factor of two in the rest."}, "caution": "Some of these results are doubtful; see the notes after them.", "structure": {"cell": {"a": 8.738, "c": 8.864}, "sites": [["Y", "8g", 0.0704, 0.3132, 0.9349], ["Y", "8g", 0.0642, 0.1883, 0.3057], ["Ge", "2a", 0, 0, 0], ["Ge", "8g", 0.1252, 0.2499, 0.6214], ["S", "2c", 0, 0.5, 0.25]], "relaxed_in": "r²SCAN", "starting_structure": "a guess, made by putting other elements into a known structure and scaling its cell"}, "values": {"log_moment_slope_with_log_volume": 0.46, "hydrostatic_bulk_modulus_GPa": 70.3}, "ground_state": {"method": "r²SCAN", "program": "dft", "energy_above_hull_meV_per_atom": 71, "magnetic_order": "ferromagnetic"}, "notes_on_the_results": {"notes": ["With 2% less and more volume (steps of 0.02 in ln V), and the shape and atoms relaxed, in the same magnetic order, the pressure changes by +1.47 and −1.34 GPa, which is a bulk modulus of 70.3 GPa. Each 1% of volume changes a by 0.31% and c by 0.38%.", "The integral of the spin density's size, which is 0.17 μB per atom, changes by −0.90% when squeezed and by +0.94% when stretched, so d ln m/d ln V is 0.46. The net moment changes by −0.009 and +0.011 μB per formula unit.", "Its elastic constants didn't settle whether the structure is mechanically stable, and these results are for it with its symmetry kept.", "The remaining notes are on the crystal's structure and ground state.", "DFT often gives a metal weak moments that the real one lacks, so this one's may not be real."]}, "run_times": {"this_property": ["r²SCAN relaxation in a fixed cell, 5 runs (14 atoms, 256 k-points, spin-polarised): from 47 s to 92 s (both of those: 3 steps) on 16 vCPUs, summing to 6.5 min."]}}